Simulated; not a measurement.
{"formula": "RbMn(SO4)2", "space_group": "C2/m", "property": "Bader charges", "method": {"name": "r²SCAN+U (U = 1.7 eV on Mn), with Bader's analysis of the density", "program": "our DFT code", "known_error": "In our tests on over 100 crystals, our DFT code's and VASP's mean charges of an element differed by 0.01 e in the median, and by about 0.3 e at most, in perchlorates, where our DFT code's match a calculation with all the electrons."}, "notes": ["Sites are numbered by element in the order of the structure's list, and are given only where an element's atoms differ by 0.05 e or more.", "A Bader charge is not an oxidation state: in a salt it's usually smaller, and in an alloy it also counts how the atoms share the space.", "Our own script averages the atoms' charges, and gives any maximum of the density on a bond between two like atoms of a non-metal or metalloid to those atoms.", "The remaining notes are on the crystal's structure and ground state.", "In our tests on oxides, the gap in r²SCAN with a U missed measured ones by 0.5 eV on average, and was about as often too wide as too narrow.", "r²SCAN+U can choose the wrong magnetic order, or give one to a crystal that really has none."], "values": {"mean_charges_e": {"Rb": 0.92, "Mn": 1.97, "S": 4.09, "O": -1.38}, "charges_of_unlike_sites_e": {"O1": -1.42, "O2": -1.4, "O3": -1.36}, "mean_basin_volumes_Å3": {"Rb": 26.6, "Mn": 7.9, "S": 3.6, "O": 15.7}}, "structure": {"cell": {"a": 8.511, "b": 5.096, "c": 8.173, "beta": 92.54}, "sites": [["Rb", "2a", 0, 0, 0], ["Mn", "2c", 0, 0, 0.5], ["S", "4i", 0.372, 0, 0.6892], ["O", "4i", 0.2481, 0, 0.5616], ["O", "4i", 0.3203, 0, 0.8559], ["O", "8j", 0.0238, 0.2628, 0.3298]], "relaxed_in": "r²SCAN+U (U = 1.7 eV on Mn)", "starting_structure": "a calculated one, made by putting other elements into a structure from the Materials Project or the Crystallography Open Database and relaxing it with the learned potential PET-OMat"}, "ground_state": {"method": "r²SCAN+U", "program": "our DFT code", "energy_above_hull_meV_per_atom": 0, "magnetic_order": "antiferromagnetic"}, "notes_on_the_results": {"notes": ["The basins leave out 5% of the cell, where the density is under 0.001 electrons per bohr³."]}, "run_times": {"this_property": ["Our DFT code, r²SCAN+U single point with Bader charges (24 atoms, 120 k-points, spin-polarised): 38 s on 16 vCPUs (AMD EPYC)."]}}